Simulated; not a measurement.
{"formula": "SrMo3(BO3)4", "space_group": "P1", "property": "magnetic ground state among collinear orders", "method": {"name": "r²SCAN+U (U = 2.7 eV on Mo)", "program": "dft", "known_error": "On oxides and halides with a U in our tests, it told rightly whether a magnet has a net moment or is an antiferromagnet in 158 of 184, missed measured ordered moments by 0.3 μB on average, and gave an order to 10 of 11 that really have none. Its competing phases and elements may have used one too. Put on one zero, their energies agreed within 0.13 meV per atom in nine of ten, but about one magnetic run in fifty ended in another state."}, "notes": ["The moments are spins alone, and a site's is that within a sphere whose radius is about 0.4 of its atom's shortest bond. That holds only a third to three quarters of a 4d or 5d ion's spin.", "A label such as Mo3 counts that element's sites, in the structure's order.", "The gap in r²SCAN+U may be too narrow, but a U on Mo or W can also open a gap in a crystal that is really a metal.", "With a U, an order of the d orbitals can distort a crystal far more than it really does."], "caution": "Some of these results are doubtful; see the notes after them.", "values": {"magnetic_order": "antiferromagnetic", "kind_of_order_is_decided_in_this_method": true, "net_moment_μB_per_formula_unit": 0.0, "site_moments_μB": {"Mo3": [1.14, -1.14], "Mo2": [1.71, -1.71], "Mo1": [1.72, -1.72], "O9": [0.03, -0.03]}, "list_of_orders_from_another_structure_or_filling": [{"order": "parallel spins", "energy_meV_per_magnetic_atom": 0}, {"order": "spins opposed in half of the Mo–Mo pairs at 3.32 Å and half at 4.57 Å", "energy_meV_per_magnetic_atom": 13.4}, {"order": "spins opposed in none of the Mo–Mo pairs at 3.32 Å and 2/3 at 4.57 Å", "energy_meV_per_magnetic_atom": 13.5}, {"order": "spins opposed in 1/3 of the Mo–Mo pairs at 3.32 Å and 1/3 at 4.57 Å", "energy_meV_per_magnetic_atom": 19.1}, {"order": "the ground state's order (spins opposed in 2/3 of the Mo–Mo pairs at 3.32 Å and 2/3 at 4.57 Å)", "energy_meV_per_magnetic_atom": 27}, {"order": "spins opposed in all of the Mo–Mo pairs at 3.32 Å and 1/3 at 4.57 Å", "energy_meV_per_magnetic_atom": 49}]}, "structure": {"cell": {"a": 6.252, "b": 6.254, "c": 6.315, "alpha": 103.46, "beta": 102.97, "gamma": 103.09}, "sites": [["Sr", "1a", 0, 0, 0], ["Mo", "1a", 0.0044, 0.5495, 0.4474], ["Mo", "1a", 0.4509, 0.9985, 0.5551], ["Mo", "1a", 0.5583, 0.4411, 0.9992], ["B", "1a", 0.0598, 0.5001, 0.9404], ["B", "1a", 0.4995, 0.9401, 0.062], ["B", "1a", 0.5048, 0.4975, 0.4998], ["B", "1a", 0.9463, 0.0553, 0.5019], ["O", "1a", 0.0345, 0.6207, 0.7919], ["O", "1a", 0.0883, 0.9134, 0.5036], ["O", "1a", 0.2276, 0.3925, 0.9805], ["O", "1a", 0.3655, 0.6368, 0.5005], ["O", "1a", 0.3772, 0.965, 0.2103], ["O", "1a", 0.5114, 0.0912, 0.9268], ["O", "1a", 0.512, 0.364, 0.646], ["O", "1a", 0.6079, 0.7726, 0.0223], ["O", "1a", 0.6389, 0.4894, 0.3533], ["O", "1a", 0.8002, 0.039, 0.6316], ["O", "1a", 0.9076, 0.4884, 0.0762], ["O", "1a", 0.9646, 0.1997, 0.3716]], "relaxed_in": "r²SCAN+U (U = 2.7 eV on Mo)", "starting_structure": "a calculated one from the Alexandria database"}, "ground_state": {"method": "r²SCAN+U", "program": "dft", "energy_above_hull_meV_per_atom": 53}, "notes_on_the_results": {"notes": ["By their coarse meshes of k-points, the list's energies can be several meV off.", "The runs in the list of orders had another structure, spin state or filling of the orbitals than the ground state, so their energies don't measure the coupling of its spins.", "The crystal's structure is within 0.1 Å of space group C2.", "The crystal's relaxation began in space group R32 with 20 atoms in the primitive cell, and didn't keep that symmetry.", "Spins are opposed in all of the Mo2–Mo3 pairs at 3.27 Å and in all of the Mo1–Mo2 pairs at 3.29 Å. The spins form (110) layers 1.8 Å apart, two up and two down.", "This is the lowest state found from ten collinear starts. The list's distances and energies, per Mo, are from rougher runs with fewer k-points, on the structure to which parallel spins first relaxed. With the two compared states relaxed and with the full k-points, this state lies 4.7 meV per Mo below parallel spins. The list leaves out further states, from +24 up. In the list, the states at 0, +13.5, +19.1 and +49 are metals.", "This order ends lower than in the list, after a relaxation that shifts atoms by up to 0.11 Å.", "Parallel spins gain 52 meV per Mo by a distortion that changes the crystal's symmetry, to which an opposed order led, and the comparison allows for that.", "The electrons with a U may settle in several states, and this is the lowest that a search found in this cell. The orbitals with a U have less symmetry than the starting structure, and the atoms were free to follow.", "A U works against bonds between atoms of Mo or W, and favours moments in their place: in our tests with r²SCAN, it removed the pairs of MoO₂'s measured structure, and took the real La₂Mo₂O₇ from 9 to 67 meV per atom above the hull. Here such atoms have moments and lie near enough to bond, so those moments, the structure and any gap may be false, and the crystal may seem more stable than it is."]}}